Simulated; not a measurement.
{"formula": "Mg2Zn3Ga", "space_group": "Cm", "property": "Bader charges", "method": {"name": "r²SCAN, with Bader's analysis of the density", "program": "our DFT code", "known_error": "In our tests on over 100 crystals, our DFT code's and VASP's mean charges of an element differed by 0.01 e in the median, and by about 0.3 e at most, in perchlorates, where our DFT code's match a calculation with all the electrons."}, "notes": ["Sites are numbered by element in the order of the structure's list, and are given only where an element's atoms differ by 0.05 e or more.", "A Bader charge is not an oxidation state: in a salt it's usually smaller, and in an alloy it also counts how the atoms share the space.", "Our own script averages the atoms' charges, and gives any maximum of the density on a bond between two like atoms of a non-metal or metalloid to those atoms.", "Electrons between the atoms, as in an electride, count as an atom's unless the density has a maximum there."], "structure": {"cell": {"a": 9.911, "b": 4.246, "c": 6.499, "beta": 131.28}, "sites": [["Mg", "2a", 0, 0, 0], ["Mg", "2a", 0.0879, 0, 0.59], ["Zn", "2a", 0.3794, 0, 0.1735], ["Zn", "2a", 0.3822, 0, 0.5882], ["Zn", "2a", 0.7085, 0, 0.003], ["Ga", "2a", 0.7077, 0, 0.4134]], "relaxed_in": "r²SCAN", "starting_structure": "a calculated one from the Alexandria database"}, "values": {"mean_charges_e": {"Mg": 1.58, "Zn": -0.74, "Ga": -0.93}, "charges_of_unlike_sites_e": {"Zn1": -0.75, "Zn2": -0.71, "Zn3": -0.78}, "mean_basin_volumes_Å3": {"Mg": 6.7, "Zn": 21.7, "Ga": 24.4}}, "ground_state": {"method": "r²SCAN", "program": "our DFT code", "energy_above_hull_meV_per_atom": 45, "magnetic_order": "none"}, "run_times": {"this_property": ["Our DFT code, r²SCAN single point with Bader charges (6 atoms, 900 k-points): 48 s on 4 vCPUs (AMD EPYC)."]}}